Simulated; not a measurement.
{"formula": "Ni2PtS4", "space_group": "Imma", "property": "plasma frequency and Fermi velocity", "method": {"name": "r²SCAN", "program": "The DFT code and BoltzTraP2 26.3.1", "known_error": "In our tests on 28 metals, its plasma frequencies missed the measured ones by 13% in the median and were mostly too high, most of all in the magnets Fe and FeSn, at 1.7 and 2.6 times the measured."}, "notes": ["BoltzTraP2 interpolated the bands from 428 irreducible k-points. The sums over the Fermi surface are at 300 K, without spin–orbit coupling. The plasma frequency is Drude's, unscreened. All electrons are taken to have one mean free path λ, which isn't calculated. Correlations that make electrons heavier are left out.", "These are the figures of the magnetic order that is given, and can change much with that order.", "The remaining notes are on the crystal's structure and ground state.", "Without a U, r²SCAN can turn an insulating sulfide or selenide with moments into a metal, as r²SCAN did GaV₄S₈ in our tests, though most such metals had no gap in HSE06 either.", "r²SCAN can give a metal moments that are too large, or that the real one lacks, and can choose the wrong order."], "structure": {"cell": {"a": 6.76, "b": 6.909, "c": 9.694}, "sites": [["Ni", "4c", 0.25, 0.25, 0.25], ["Ni", "4e", 0, 0.25, 0.6295], ["Pt", "4a", 0, 0, 0], ["S", "8h", 0, 0.0185, 0.2464], ["S", "8i", 0.2419, 0.25, 0.009]], "relaxed_in": "r²SCAN", "starting_structure": "a calculated one from the Alexandria database"}, "values": {"plasma_frequency_eV": 2.28, "rms_fermi_velocity_1e5_m_per_s": 3.13, "resistivity_times_mean_free_path_1e-16_ohm_m2": 32.0, "lowest_plasma_frequency_eV": 2.11, "highest_plasma_frequency_eV": 2.52, "resistivity_times_mean_free_path_along_best_axis_1e-16_ohm_m2": 26.8, "resistivity_times_mean_free_path_along_worst_axis_1e-16_ohm_m2": 35.7, "spin_polarisation_of_current_percent": 100}, "ground_state": {"method": "r²SCAN", "program": "dft", "energy_above_hull_meV_per_atom": 17, "magnetic_order": "ferrimagnetic"}, "notes_on_the_results": {"notes": ["The plasma frequency is 2.52 eV along b, 2.18 along c and 2.11 along a, with a root mean square of 2.28.", "The resistivity times λ is 26.8 × 10⁻¹⁶ Ω m² along b, 35.2 along a and 35.7 along c, with a harmonic mean of 32.0.", "The mean plasma frequency is 2.27 eV for the spin of the positive moments and 0.03 eV for the spin of the negative moments, which add in squares. In these sums the two spins have 0.33 and 0.00 states per eV and atom. With one relaxation time, the current's spin polarisation is 100%, in favour of the spin of the positive moments."]}, "run_times": {"this_property": ["r²SCAN single point with band energies, 5 runs (14 atoms, 400 k-points, spin-polarised): from 26 s (bands at 64 k-points) to 56 s (bands at 320 k-points) on 16 vCPUs (AMD EPYC), summing to 3.6 min.", "BoltzTraP2, band interpolation and Boltzmann transport, 3 runs (14 atoms): from 4 s (12 bands, 64 irreducible k-points) to 7 s (14 bands, 428 irreducible k-points) on 4 vCPUs (AMD EPYC), summing to 15 s.", "Together these used 59 vCPU-minutes."]}}